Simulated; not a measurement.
{"formula": "(NH4)2FeF5·H2O", "space_group": "Pbcn", "property": "Bader charges", "method": {"name": "r²SCAN+U+rVV10 (U = 2.5 eV on Fe), with Bader's analysis of the density", "program": "our DFT code", "known_error": "In our tests on over 100 crystals, our DFT code's and VASP's mean charges of an element differed by 0.01 e in the median, and by about 0.3 e at most, in perchlorates, where our DFT code's match a calculation with all the electrons."}, "notes": ["Sites are numbered by element in the order of the structure's list, and are given only where an element's atoms differ by 0.05 e or more.", "A Bader charge is not an oxidation state: in a salt it's usually smaller, and in an alloy it also counts how the atoms share the space.", "Our own script averages the atoms' charges, and gives any maximum of the density on a bond between two like atoms of a non-metal or metalloid to those atoms.", "The remaining notes are on the crystal's structure and ground state.", "In our tests on oxides, the gap in r²SCAN with a U missed measured ones by 0.5 eV on average, and was about as often too wide as too narrow.", "r²SCAN+U+rVV10 can choose the wrong magnetic order, or give one to a crystal that really has none."], "structure": {"cell": {"a": 10.607, "b": 8.04, "c": 7.713}, "sites": [["N", "8d", 0.1997, 0.0405, 0.0549], ["H", "8d", -0.025, 0.3788, 0.1484], ["H", "8d", 0.1156, 0.0006, 0.6067], ["H", "8d", 0.185, 0.1371, 0.9691], ["H", "8d", 0.2446, 0.0543, 0.4904], ["H", "8d", 0.2442, 0.415, 0.6531], ["Fe", "4c", 0, 0.6987, 0.25], ["O", "4c", 0, 0.4472, 0.25], ["F", "4c", 0, 0.9389, 0.25], ["F", "8d", 0.066, 0.2912, 0.5188], ["F", "8d", 0.1728, 0.3101, 0.8387]], "relaxed_in": "r²SCAN+U+rVV10 (U = 2.5 eV on Fe)", "starting_structure": "a measured one from the Crystallography Open Database"}, "values": {"mean_charges_e": {"N": -1.19, "H": 0.55, "Fe": 2.12, "O": -1.31, "F": -0.78}, "charges_of_unlike_sites_e": {"H1": 0.68, "H2": 0.53, "H3": 0.52, "H4": 0.51, "H5": 0.5}, "mean_basin_volumes_Å3": {"N": 16.3, "H": 2.2, "Fe": 7.2, "O": 18.4, "F": 16.0}}, "ground_state": {"method": "r²SCAN+U+rVV10", "program": "our DFT code", "energy_above_hull_meV_per_atom": 0, "magnetic_order": "antiferromagnetic"}, "notes_on_the_results": {"notes": ["The basins leave out 2% of the cell, where the density is under 0.001 electrons per bohr³."]}, "run_times": {"this_property": ["Our DFT code, r²SCAN+U+rVV10 single point with Bader charges (76 atoms, 72 k-points, spin-polarised): 3.7 min on 16 vCPUs (Intel Xeon)."]}}